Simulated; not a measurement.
{"formula": "Ba2MgSi2O7", "space_group": "C2/c", "property": "lattice thermal conductivity", "of": {"temperature_K": 600}, "method": {"name": "the phonons' Boltzmann equation with three-phonon, four-phonon and isotope scattering, and wave-like tunnelling between branches, on forces from r²SCAN", "program": "The DFT code, phono3py 4.13 and FourPhonon 1.3, with our own scripts for the force constants", "known_error": "In our test of r²SCAN near 300 K on 7 crystals with such strongly damped phonons, it was typically a factor of 1.4 from the measured value, and mostly too low."}, "notes": ["The crystal is taken as perfectly ordered, and any mixing of its elements on one kind of site, as in a solid solution, would usually lower the conductivity, and greatly if their masses differ widely.", "The conductivity is a mean over directions, for the perfect lattice as it is at 0 K, whether or not that survives to this temperature.", "The force constants were fitted to the forces in 70 randomly displaced supercells, with Born charges found by perturbation theory with r²SCAN.", "The strongest bonds set the cubic forces' share, which says little of a loosely held atom.", "The carriers' medians are weighted by the heat that each mode carries, and that of the free path needn't be the product of the other two. These medians follow whichever modes still carry the heat, so more scattering can raise them.", "Branches are counted from the lowest at each wavevector.", "The phonons' mesh has 250 wavevectors, and a listed mode's share of the heat is that of all its equivalent wavevectors together. The modes nearest Γ also stand for the longer waves that the mesh misses, so their shares, and those of the lowest frequencies, depend on the mesh.", "Tunnelling between branches is in the conductivity, and is left out of the shares of the heat and of the medians.", "The grains' walls are taken to scatter every phonon. The values by axis within one grain have the bulk crystal's tunnelling.", "Wavevectors q are in the reciprocal axes of the conventional cell.", "The remaining notes are on the crystal's structure and ground state.", "The gap in r²SCAN is typically 20 to 30% too narrow, by our tests."], "caution": "Some of these results are doubtful; see the notes after them.", "values": {"conductivity_W_per_m_K": 2.1, "conductivity_by_axis_W_per_m_K": {"a": 2.5, "b": 1.5, "c": 2.6}, "principal_conductivities_W_per_m_K": [1.5, 1.9, 2.8], "isotopically_pure_conductivity_W_per_m_K": 2.1, "conductivity_in_100_nm_grains_W_per_m_K": 1.8, "conductivity_by_axis_within_one_100_nm_grain_W_per_m_K": {"a": 2.2, "b": 1.1, "c": 2.4}, "frequency_below_which_heat_is_carried_in_100_nm_grains_cm-1": {"50%": 63, "90%": 486}, "percent_of_heat_by_the_lowest_three_branches_in_100_nm_grains": 57, "lattice_thermal_diffusivity_mm2_per_s": 0.84, "isochoric_heat_capacity_MJ_per_m3_K": 2.48, "heat_carriers": {"median_free_path_nm": 11, "median_speed_km_per_s": 2.7, "median_lifetime_ps": 4.3, "percent_of_heat_capacity_that_carries_half_the_heat": 0.82}, "frequency_below_which_heat_is_carried_cm-1": {"50%": 54, "90%": 462}, "percent_of_heat_by_frequency_cm-1": {"0 to 100": 68, "100 to 200": 7, "200 to 300": 5, "300 to 400": 8, "400 to 500": 5, "500 to 600": 4, "over 600": 3}, "percent_of_heat_by_branch": {"1": 19, "2": 24, "3": 21, "4": 2, "5": 1, "6": 1, "7 to 72": 33}, "modes_that_carry_the_most_heat": [{"branch": 3, "at": "q = (0, 1/5, 0)", "equivalent_wavevectors": 2, "frequency_cm-1": 34, "speed_km_per_s": 5.3, "lifetime_ps": 27, "percent_of_heat": 6.4}, {"branch": 2, "at": "q = (0, 1/5, 1/5)", "equivalent_wavevectors": 4, "frequency_cm-1": 32, "speed_km_per_s": 2.9, "lifetime_ps": 16, "percent_of_heat": 2.4}, {"branch": 2, "at": "q = (1/5, 0, 0)", "equivalent_wavevectors": 2, "frequency_cm-1": 27, "speed_km_per_s": 3.0, "lifetime_ps": 22, "percent_of_heat": 2.4}, {"branch": 2, "at": "q = (0, 0, 1/5)", "equivalent_wavevectors": 2, "frequency_cm-1": 26, "speed_km_per_s": 2.8, "lifetime_ps": 23, "percent_of_heat": 2.2}, {"branch": 3, "at": "q = (1/5, 0, 0)", "equivalent_wavevectors": 2, "frequency_cm-1": 45, "speed_km_per_s": 4.8, "lifetime_ps": 7.5, "percent_of_heat": 2.1}, {"branch": 3, "at": "q = (1/5, 0, −1/5)", "equivalent_wavevectors": 2, "frequency_cm-1": 57, "speed_km_per_s": 4.8, "lifetime_ps": 7.4, "percent_of_heat": 2.1}, {"branch": 3, "at": "q = (0, 0, 1/5)", "equivalent_wavevectors": 2, "frequency_cm-1": 45, "speed_km_per_s": 4.8, "lifetime_ps": 7.4, "percent_of_heat": 2.0}, {"branch": 1, "at": "q = (1/5, 1/5, 0)", "equivalent_wavevectors": 4, "frequency_cm-1": 29, "speed_km_per_s": 2.6, "lifetime_ps": 16, "percent_of_heat": 2.0}], "heat_capacity_weighted_anharmonic_linewidth_percent_of_frequency": 4.8, "cubic_forces_at_classical_thermal_displacements_percent_of_harmonic": 21, "four_phonon_percent_of_heat_carrying_phonons_scattering": 13, "tunnelling_percent_of_conductivity": 26}, "structure": {"cell": {"a": 8.429, "b": 10.739, "c": 8.463, "beta": 110.77}, "sites": [["Ba", "8f", 0.2264, 0.0437, 0.4742], ["Mg", "4e", 0, 0.7417, 0.25], ["Si", "8f", 0.1145, 0.2835, 0.1367], ["O", "4e", 0, 0.3343, 0.25], ["O", "8f", 0.0291, 0.3523, 0.9551], ["O", "8f", 0.1105, 0.1337, 0.132], ["O", "8f", 0.1983, 0.1567, 0.7673]], "relaxed_in": "r²SCAN", "starting_structure": "a calculated one from the Materials Project"}, "ground_state": {"method": "r²SCAN", "program": "dft", "energy_above_hull_meV_per_atom": 0, "magnetic_order": "none"}, "notes_on_the_results": {"notes": ["The direction of the lowest principal value lies along b.", "The conductivity would be 12% higher without four-phonon scattering, and unchanged in the relaxation-time approximation.", "Our own correction for the longest sound waves, which phono3py's mesh samples poorly, gives 11% of the conductivity.", "Tunnelling isn't calculated again for the mean values without four-phonon scattering, with one isotope of each element and in grains, but is held at 0.55 W/(m K).", "By the fitted force constants, the lowest optical mode at Γ is 77 cm⁻¹, moving the atoms mostly along c, with 96% of its kinetic energy on Ba; and the lowest mode of the waves that double the cell, at q = (0, 0, 1/2), is 55 cm⁻¹, moving the atoms mostly along a, with 73% of its kinetic energy on Ba and 16% on O.", "At 600 K its phonons are strongly damped. Heat then also shifts their frequencies, which is left out, and can change the value by a third or more.", "A separate calculation of its harmonic spectrum, by frozen waves, found no imaginary mode at its own wavevectors."]}, "run_times": {"this_property": ["Drawing of randomly displaced supercells: 3 s on 4 vCPUs (AMD EPYC).", "r²SCAN single point, 74 runs: from 9 s (72 atoms, 4 k-points) to 32 s (120 atoms, 6 k-points) on 16 vCPUs (AMD EPYC), summing to 18 min.", "r²SCAN DFPT permittivity and Born charges with their ground state (24 atoms, 30 k-points, further k-points of its own for the field's response): 19 s on 16 vCPUs (AMD EPYC).", "phono3py and FourPhonon, phonon Boltzmann transport with three-phonon scattering and randomly sampled four-phonon processes, after a fit of force constants to given forces (24 atoms, 250 three-phonon q-points): 9.1 min on 16 vCPUs (AMD EPYC).", "Together these used 7.4 vCPU-hours."]}}